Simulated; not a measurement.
{"material": "amorphous Hf₈₇Lu₁₃ oxynitride with 31% N", "family": "amorphous high-κ oxides", "design": {"base": "Hf", "second": "Lu", "second_percent": 13, "third": null, "third_percent": 0, "fourth": null, "fourth_percent": 0, "nitrogen": 31}, "nominal_atomic_percent": {"Hf": 32.52, "Lu": 4.86, "N": 19.41, "O": 43.21}, "method": "The learned potential PET-MAD-S 1.6 cooled 6 melts of about 99 atoms (starting temperature 4100 to 4500 K) at 90 to 300 K/ps, with its pressure corrected to DFT's, to 45% of their starting temperature, and then to 300 K in a few ps. r²SCAN+rVV10 then relaxed each glass's atoms and volume at 0 K. Springs kept the hot anions from pairing. So fast a quench leaves more disorder than a real glass has, and the composition may really crystallise or unmix. VASP then calculated the cells in r²SCAN+rVV10 at one k-point, without spin. A cell counts as relaxed if no force is over 0.15 eV/Å. A learned potential proposes how the ions follow a strain or a field, and directions in which it slides are pinned. That can leave one cell's modulus a fifth too high. The moduli are Voigt's averages, an upper bound. Neighbours are counted within 1.32 times the cation's usual distance to its three nearest anions, and their means are over the cations. The mean bond length averages each kind of bond's median. The formation energy is from the elements' crystals and molecules, whose runs had their own cutoff and k-meshes, with no correction. The electrons' responses are plain r²SCAN's. The spectrum is of independent electrons on a finer mesh, with the empty bands raised by HSE06's shift. Tauc's line is fitted where α is 30,000 to 200,000 per cm, and no gap is given where it ends well below the cells' lowest transitions. The index is at 633 nm, from ε∞ in a finite field, with that spectrum's dispersion.", "check_against_measurements": {"summary": "Against measurements on dense films and bulk glasses of oxides and oxynitrides, this method's mean error, and its root-mean-square error in a change, were: density 1% low and 5% (45 cases); Young's modulus 18% low and 21% (29 cases); index 1% high and 3% (34 cases); dielectric constant κ 3% low and 37% (76 cases); Tauc gap 13% low and 23% (31 cases, and 1 with no value). Over amorphous materials of all sorts, they were 1% high and 2% for 50 bond lengths, and 1% high and 13% for 53 coordination numbers. No formation energy or thermal conductivity was compared.", "properties": {"density": {"bar": "met", "least_change_taken_as_resolved": "12%"}, "Young's modulus": {"bar": "missed, with an error in a change of 21% (23% among films), against a bar of 11% and 64% for predicting no change", "least_change_taken_as_resolved": "26%"}, "refractive index": {"bar": "missed, with an error in a change of 4.1% among films, against a bar of 3.5% and 19% for predicting no change", "least_change_taken_as_resolved": "7%"}, "dielectric constant κ": {"bar": "missed, with an error in a change of 37% (45% among films), against a bar of 15% and 90% for predicting no change", "least_change_taken_as_resolved": "57%"}, "Tauc gap": {"bar": "missed, with an error in a change of 23%, against a bar of 9% and 39% for predicting no change", "least_change_taken_as_resolved": "26%"}, "mean bond length": {"bar": "missed, with an error in a change of 2.7% among films, against a bar of 2% and 22% for predicting no change", "least_change_taken_as_resolved": "4%"}, "mean coordination number": {"bar": "missed, with an error in a change of 13% (15% among films), against a bar of 10% and 69% for predicting no change", "least_change_taken_as_resolved": "17%"}}}, "density_g_per_cm3": {"mean": 9.838, "standard_error": 0.033, "cells": 5}, "youngs_modulus_gpa": {"mean": 156.166, "standard_error": 5.552, "cells": 5}, "refractive_index": {"mean": 2.314, "standard_error": 0.009, "cells": 3}, "static_dielectric_constant": {"mean": 21.077, "standard_error": 0.766, "cells": 3}, "tauc_gap_ev": {"mean": 3.588, "standard_error": 0.057, "cells": 3}, "mean_coordination": {"mean": 5.995, "standard_error": 0.042, "cells": 5}, "mean_bond_length_angstrom": {"mean": 2.14, "standard_error": 0.004, "cells": 5}, "formation_energy_ev_per_atom": {"mean": -3.081, "standard_error": 0.011, "cells": 5}, "reuss_lower_bound_on_youngs_modulus_gpa": 141.912, "neighbours": {"Hf": {"N": {"number": 2.137, "median_distance_angstrom": 2.126}, "O": {"number": 3.832, "median_distance_angstrom": 2.122}}, "Lu": {"N": {"number": 1.25, "median_distance_angstrom": 2.314}, "O": {"number": 4.917, "median_distance_angstrom": 2.227}}, "N": {"Hf": {"number": 3.583, "median_distance_angstrom": 2.126}, "Lu": {"number": 0.312, "median_distance_angstrom": 2.314}}, "O": {"Hf": {"number": 2.883, "median_distance_angstrom": 2.122}, "Lu": {"number": 0.551, "median_distance_angstrom": 2.227}}}, "spectrum": {"note": "Near and below the gap it includes the defect states that so fast a quench leaves.", "photon_energy_ev": [2.6, 3.1, 3.6, 4.1, 4.6, 5.1, 5.6, 6.1, 6.6], "epsilon_2": [0.0, 0.0, 0.003, 0.394, 1.165, 2.547, 3.697, 4.494, 5.128]}, "notes_on_the_results": {"remarks": ["2 of the 6 melts showed Bragg peaks at first, and ended amorphous only when cooled again, faster.", "Cell 2 gave no relaxation. The relaxation stalled.", "HSE06's highest filled and lowest empty levels at Γ, which may be a defect's, lie 3.72, 3.92, 3.63 eV apart in the cells. It puts the six levels on each side of the gap 0.84 eV further apart, on average, than r²SCAN does.", "Tauc's line is fitted to the cells' mean r²SCAN spectrum of independent electrons, raised by that much, where α is 30,000 to 200,000 cm⁻¹. α first reaches 10,000 cm⁻¹ at 3.90 eV and 100,000 cm⁻¹ at 4.65 eV.", "The cells' own indices are 2.331, 2.304, 2.307, and those cells' mean density is 9.837 g/cm³."]}, "run_times": ["melt and quench on the learned potential PET-MAD-S 1.6 (with VASP's single points, to correct its pressure), 6 runs (96 to 102 atoms): 4,231 to 6,561 s each on 4 vCPUs (Intel Xeon).", "r²SCAN+rVV10 relaxation in VASP, 6 runs (96 to 102 atoms): 1,178 to 6,562 s each on 16 vCPUs (AMD EPYC, Intel Xeon).", "r²SCAN response to a field in VASP, 3 runs (99 to 102 atoms): 1,319 to 6,287 s each on 16 vCPUs (AMD EPYC, Intel Xeon).", "r²SCAN+rVV10 force constants in VASP, 3 runs (99 to 102 atoms): 762 to 1,410 s each on 16 vCPUs (AMD EPYC, Intel Xeon).", "r²SCAN+rVV10 elastic constants in VASP, 5 runs (96 to 102 atoms): 1,062 to 2,000 s each on 16 vCPUs (AMD EPYC, Intel Xeon).", "HSE06 levels in VASP, 3 runs (99 to 102 atoms): 432 to 490 s each on 16 vCPUs (AMD EPYC).", "r²SCAN optical spectrum in VASP, 3 runs (99 to 102 atoms): 618 to 1,113 s each on 16 vCPUs (AMD EPYC, Intel Xeon)."]}